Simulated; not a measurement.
{"formula": "Sb2(SO4)3", "space_group": "R-3", "property": "lattice thermal conductivity", "of": {"temperature_K": 600}, "method": {"name": "the phonons' Boltzmann equation by relaxation times, with three-phonon and isotope scattering, and wave-like tunnelling between branches, on forces from r²SCAN", "program": "The DFT code and phono3py 4.13, with our own scripts for the force constants", "known_error": "In our tests near 300 K, some in PBEsol, crystals that were too anharmonic for this method or had imaginary modes came out at 0.3 to 4 times the measured value."}, "notes": ["The crystal is taken as perfectly ordered, and any mixing of its elements on one kind of site, as in a solid solution, would usually lower the conductivity, and greatly if their masses differ widely.", "An element's sites are numbered in the order in which the structure lists them.", "Wavevectors q are in the reciprocal axes of the conventional cell.", "The values leave out spin–orbit coupling.", "The remaining notes are on the crystal's structure and ground state.", "The gap in r²SCAN is typically 20 to 30% too narrow, by our tests.", "With spin–orbit coupling a gap in r²SCAN is usually too narrow, so it needn't be nearer the real one than the gap without."], "caution": "Some of these results are doubtful; see the notes after them.", "structure": {"cell": {"a": 9.461, "c": 20.737}, "sites": [["Sb", "6c", 0, 0, 0.1294], ["Sb", "6c", 0, 0, 0.3618], ["S", "18f", 0.0092, 0.2602, 0.2504], ["O", "18f", 0.0109, 0.7612, 0.0858], ["O", "18f", -0.008, 0.1757, 0.187], ["O", "18f", 0.0355, 0.5217, 0.0687], ["O", "18f", 0.0713, 0.8744, 0.6996]], "relaxed_in": "r²SCAN", "starting_structure": "a calculated one from the Alexandria database"}, "values": {"conductivity_W_per_m_K": null}, "ground_state": {"method": "r²SCAN", "program": "dft", "energy_above_hull_meV_per_atom": 21, "magnetic_order": "none"}, "notes_on_the_results": {"notes": ["The conductivity isn't settled, since the fitted force constants give imaginary phonons, among them one of 10i cm⁻¹ at q = (1/3, 1/12, 0) (in the Brillouin zone of R-3), with 46% of its kinetic energy on O (14% on O1 and 13% on O3), 35% on Sb (20% on Sb1 and 15% on Sb2) and 19% on S, which may be the fit's error or a real instability.", "With the imaginary modes simply left out, phono3py gives 2.6 W/(m K) at 600 K, as a mean over directions, with principal values from 2.5 to 2.9. That is by relaxation times and tunnelling, and without four-phonon scattering. It may be far off, and counts as no value. In our test in DFT, five real crystals with modes of up to 110i cm⁻¹ came out at 0.3 to 1.9 times their measured conductivities.", "Its harmonic spectrum, by frozen waves, leaves it unsettled whether any mode is imaginary. The lowest came out at 12i cm⁻¹ at q = (1/2, 0, 1/2).", "The remaining notes are on the crystal's structure and ground state.", "The crystal lies 21 meV per atom above another structure of this formula, one from OQMD in space group P2_1/c."]}, "run_times": {"this_property": ["Drawing of randomly displaced supercells: 4 s on 4 vCPUs (AMD EPYC).", "r²SCAN single point, 52 runs: from 10 s (102 atoms, 2 k-points) to 1.9 min (170 atoms, 4 k-points) on 16 vCPUs, summing to 25 min.", "r²SCAN DFPT permittivity and Born charges with their ground state (34 atoms, 3×3×3 k-mesh, further k-points of its own for the field's response): 58 s on 16 vCPUs (Intel Xeon).", "phono3py, harmonic phonons, after a fit of force constants to given forces (34 atoms, 225 q-points): 4.7 min on 16 vCPUs (AMD EPYC).", "phono3py, phonon Boltzmann transport by relaxation times with three-phonon scattering, after a fit of force constants to given forces (34 atoms, 225 q-points): 12 min on 16 vCPUs (AMD EPYC).", "Together these used 11 vCPU-hours."]}}